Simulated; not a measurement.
{"formula": "CaNi2", "space_group": "Fd-3m", "property": "surface energy and work function", "of": {"face": "(1 1 0)", "terminations": ["CaNi, with Ni at 1.26 Å beneath it as cut", "Ni, with CaNi at 1.26 Å beneath it as cut"]}, "method": {"name": "r²SCAN on a slab", "program": "dft", "known_error": "In our r²SCAN tests on four faces of Fe and Ni, work functions were 0.25 to 1.0 eV too low, and Fe's mean surface energy matched measurement; other magnets' are untested."}, "notes": ["Those differ slightly, which adds to the error of any difference between the runs, and can by itself fail a check.", "The slab was started in the crystal's magnetic order, and no other was tried at the face.", "The surface stress is rough: in our test on one face of a metal, it went from 0.8 to 1.9 N/m with the mesh and the thickness.", "The cut breaks 39.1 Ca–Ni (2.95 Å), 16.7 Ni–Ni (2.52 Å) and 5.6 Ca–Ca (3.08 Å) bonds per nm², for the two new faces together.", "The slab's two sides differ, so its energy and stress are their means, and any pair of numbers is in the order of the terminations.", "The slab is bare and stoichiometric. A learned potential (PET-OMat) chose its cut and starting positions, from which r²SCAN relaxed it, with its middle held. A reconstruction may have been missed, and no other thickness was tried."], "caution": "The crystal's structure or ground state is in some doubt; see the notes after the results.", "structure": {"origin_choice": 2, "cell": {"a": 7.12}, "sites": [["Ca", "8a", 0.125, 0.125, 0.125], ["Ni", "16d", 0.5, 0.5, 0.5]], "relaxed_in": "r²SCAN", "starting_structure": "a calculated one from the Materials Project", "slab": {"atoms": 30, "thickness_A": 12.6, "surface_cell": {"a": 5.03, "b": 7.12, "gamma": 90.0}}}, "values": {"mean_surface_energy_J_per_m2": 1.42, "work_function_eV": [2.98, 3.92], "mean_tensile_surface_stress_averaged_over_directions_N_per_m": 0.5, "outer_atoms_move_out_from_slab_middle_A": [{"Ca": 0.26, "Ni": -0.27}, {"Ni": -0.26}]}, "ground_state": {"method": "r²SCAN", "program": "dft", "energy_above_hull_meV_per_atom": 0, "magnetic_order": "ferromagnetic", "kind_of_order_is_decided_in_this_method": false}, "notes_on_the_results": {"notes": ["Another cut of this face gives 1.36 J/m².", "The remaining notes are on the crystal's structure and ground state.", "The magnetic order is undecided, since the lowest states are too close to rank with confidence. DFT often gives a metal weak moments that the real one lacks, so this one's may not be real."]}, "run_times": {"this_property": ["The learned potential PET-OMat, first guess at the structure, which DFT may not use (6 atoms): 8 s on 4 vCPUs (AMD EPYC).", "The learned potential PET-OMat, screening and relaxations of candidate slabs, 3 runs (at most 96 atoms): from 34 s (1 face) to 2.5 min (7 faces) on 16 vCPUs (Intel Xeon), summing to 3.7 min.", "r²SCAN relaxation in a fixed cell, 7 runs (spin-polarised, cell with vacuum, 4 steps): from 33 s (18 atoms, 64 k-points) to 3.8 min (30 atoms, 48 k-points) on 16 vCPUs (AMD EPYC), summing to 14 min.", "r²SCAN single point, 9 runs (spin-polarised): from 47 s (18 atoms, 121 k-points, cell with vacuum) to 3.3 min (30 atoms, 88 k-points, cell with vacuum) on 16 vCPUs (AMD EPYC), summing to 15 min.", "r²SCAN single point, 3 runs (6 atoms, spin-polarised): from 77 s (1,936 k-points) to 2.9 min (2,288 k-points) on 4 vCPUs (AMD EPYC), summing to 5.8 min.", "r²SCAN single point (36 atoms, 77 k-points, spin-polarised, cell with vacuum): 6.8 min on 16 vCPUs (AMD EPYC).", "Together these used 11 vCPU-hours.", "These runs were for 7 cuts of its faces together."]}}